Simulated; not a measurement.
{"formula": "CdS", "space_group": "P6_3mc", "property": "the electronic and static permittivities, Born charges and optical vibrations at Γ", "method": {"name": "the dielectric response, starting from the crystal as relaxed in HSE06", "program": "our DFT code", "run_in": "HSE06", "as_run": ["Our DFT code calculated the response to a field and the vibrations at Γ by perturbation theory in HSE06, for the relaxed crystal."], "by_quantity": ["birefringence: HSE06, of the electrons alone, at long wavelengths; in size", "refractive index: HSE06, of the electrons alone, at long wavelengths"], "in_general": "Perturbation theory gives the electronic permittivity and, except in most magnets, the Born charges. Where it can't take the ground state's functional, another stands in. Harmonic vibrations give the ions' part. Against measurements, r²SCAN's electronic permittivity was typically 5% off (HSE06's 2%), at worst 31% high or 66% low, and the top frequency 3%. Across 120 crystals, r²SCAN's static permittivity was typically 4% off below 20, and 21% above. Our DFT code gives the electrons' response and force constants. A repeat uses VASP. Our own scripts take slopes where runs give only forces or Berry phases, impose symmetry and sum rules, find the modes, and apply Gonze and Lee's formulas."}, "notes": ["Our DFT code calculated the response to a field and the vibrations at Γ by perturbation theory in HSE06, for the relaxed crystal."], "values": {"electronic_permittivity": 5.09, "static_permittivity": 8.7, "refractive_index": 2.256, "birefringence": 0.014, "lowest_optical_vibration_at_Γ_in_cm⁻¹": 46, "highest_vibration_at_Γ_without_the_longitudinal_shift_in_cm⁻¹": 296, "highest_vibration_at_Γ_with_the_longitudinal_shift_in_cm⁻¹": 297}, "structure": {"cell": {"a": 4.171, "c": 6.774}, "sites": [["Cd", "2b", "1/3", "2/3", 0], ["S", "2b", "1/3", "2/3", 0.3771]], "relaxed_in": "HSE06", "starting_structure": "a measured one from the Crystallography Open Database"}, "notes_on_the_results": {"notes": ["Electronic permittivity ε∞, with the ions held: 5.07 in the plane of a and b and 5.13 along c, with a mean of 5.09. Well below the gap and above the vibrations, the mean gives a refractive index of 2.256, and the birefringence is 0.014, with the higher index for a field along c.", "Born charges in e, as means over directions: Cd +2.18, S −2.18. For a shift and a field along c they are +2.23 and −2.23.", "Static permittivity, with the ions free and the cell held: 8.47 in the plane of a and b and 9.04 along c, with a mean of 8.66. Of the 3.57 that the ions add to the mean, 2.27 comes from the vibration at 230 cm⁻¹ (kinetic energy 78% S and 22% Cd) and 1.30 from that at 222 cm⁻¹ (78% S and 22% Cd). The polar vibrations' mean frequency, weighted by what each adds and taken over inverse squares, is 227 cm⁻¹.", "Optical vibrations at Γ, without the longitudinal shift, in cm⁻¹: 46 (×2), 135, 222*, 230* (×2), 243 (×2), 296. Those marked * are infrared-active. The lowest one's kinetic energy is 84% Cd and 16% S, and the highest one's 98% S. With the field that a long polar wave brings, the highest frequency in any direction is 297 cm⁻¹, and that vibration's kinetic energy is 78% S and 22% Cd."]}, "run_times": {"this_calculation": ["Our DFT code, HSE06 DFPT Γ-point phonons with their ground state (4 atoms, 196 k-points): 1.9 min on 32 vCPUs (AMD EPYC).", "Our DFT code, HSE06 single point (4 atoms, 75 k-points): 7 s on 16 vCPUs (Intel Xeon).", "Our DFT code, HSE06 DFPT permittivity and Born charges with their ground state (4 atoms, 75 k-points, 600-point k-mesh for the field's response in a reduced basis, 18-point k-mesh for the exact exchange in that response): 2.8 min on 16 vCPUs (Intel Xeon).", "Together these used 1.8 vCPU-hours."]}}